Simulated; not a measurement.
{"formula": "AgGa(SeO4)2", "space_group": "C2/m", "property": "Seebeck coefficient against doping and temperature", "of": {"carriers": "electrons"}, "method": {"name": "Boltzmann equation at a constant relaxation time, on HSE06's bands with spin–orbit coupling, as our own script fitted them to its levels and r²SCAN's", "program": "The DFT code and BoltzTraP2 26.3.1", "known_error": "In our only tests with gaps over 1 eV in r²SCAN, on three oxides and TiCoSb, whose gaps reach 2.2 eV, it fell short of all 14 measured coefficients, typically by a third."}, "notes": ["BoltzTraP2 interpolated the bands from 193 k-points that symmetry leaves distinct, and misses further points near the edges by about 1 meV.", "Each mass is that of one parabolic band with as many electrons and the same conductivity or Seebeck coefficient.", "The values without an axis are for grains of all orientations side by side. In so low a symmetry the axes are the conductivity's principal ones, which are found anew at each doping and temperature.", "While one sign of carrier conducts, the coefficient depends on how the relaxation time changes with energy, and not on its length. The second set of values has scattering in proportion to the density of states, which in doped crystals missed measurements by more, nearly always falling short, and sometimes had the wrong sign.", "The highest power factor is sought among the dopings of 10¹⁷ to 10²¹ per cm³ that give the coefficient the carriers' own sign, and leave the Fermi level within 0.5 eV of the gap.", "Doping only moves the Fermi level in the static crystal's bands, which is crude at 10²¹ per cm³. Phonon drag and polarons are left out, and whether the crystal can be so doped or so heated isn't calculated.", "The remaining notes are on the crystal's structure and ground state.", "r²SCAN puts Cu's and Ag's filled d levels too high, so such a compound's gap is typically 0.8 to 1.5 eV too narrow, and can close."], "caution": "Some of these results are doubtful; see the notes after them.", "structure": {"cell": {"a": 8.141, "b": 5.401, "c": 7.264, "beta": 87.43}, "sites": [["Ag", "2a", 0, 0, 0], ["Ga", "2c", 0, 0, 0.5], ["Se", "4i", 0.365, 0, 0.2829], ["O", "4i", 0.2361, 0, 0.4649], ["O", "4i", 0.2873, 0, 0.083], ["O", "8j", 0.0144, 0.2518, 0.699]], "relaxed_in": "r²SCAN", "starting_structure": "a calculated one, made by putting other elements into a structure from the Materials Project or the Crystallography Open Database and relaxing it with the learned potential PET-OMat"}, "values": {"net_doping_per_cm3": [1e+18, 1e+19, 1e+20, 1e+21], "seebeck_coefficient_microvolt_per_K": {"300 K": [-383, -194, -59, null], "600 K": [-473, -278, -110, null], "900 K": [-527, -330, -150, null]}, "seebeck_coefficient_with_scattering_by_density_of_states_microvolt_per_K": {"300 K": [-335, -153, -36, null], "600 K": [-424, -231, -74, null], "900 K": [-476, -280, -107, null]}, "seebeck_coefficient_by_axis_microvolt_per_K": {"best conducting": {"300 K": [-383, -194, -59, null], "600 K": [-473, -279, -111, null], "900 K": [-528, -331, -151, null]}, "second": {"300 K": [-383, -194, -59, null], "600 K": [-473, -278, -110, null], "900 K": [-526, -330, -150, null]}, "third": {"300 K": [-383, -194, -58, null], "600 K": [-472, -277, -109, null], "900 K": [-525, -329, -148, null]}}, "conductivity_over_relaxation_time_1e18_per_ohm_m_s": {"300 K": [0.067, 0.66, 6.3, null], "600 K": [0.065, 0.64, 6.2, null], "900 K": [0.063, 0.62, 6.0, null]}, "conductivity_over_relaxation_time_by_axis_1e18_per_ohm_m_s": {"best conducting": {"300 K": [0.084, 0.84, 8.0, null], "600 K": [0.082, 0.82, 7.8, null], "900 K": [0.08, 0.79, 7.7, null]}, "second": {"300 K": [0.061, 0.6, 5.7, null], "600 K": [0.059, 0.59, 5.6, null], "900 K": [0.057, 0.57, 5.5, null]}, "third": {"300 K": [0.055, 0.55, 5.1, null], "600 K": [0.053, 0.53, 5.0, null], "900 K": [0.051, 0.51, 4.9, null]}}, "fermi_level_above_the_conduction_band_bottom_eV": {"300 K": [-0.05, 0.02, 0.18, null], "600 K": [-0.15, -0.03, 0.16, null], "900 K": [-0.28, -0.1, 0.14, null]}, "conductivity_mass_in_electron_masses": {"300 K": [0.42, 0.43, 0.45, null], "600 K": [0.44, 0.44, 0.46, null], "900 K": [0.45, 0.45, 0.47, null]}, "seebeck_mass_in_electron_masses": {"300 K": [0.42, 0.42, 0.43, null], "600 K": [0.43, 0.43, 0.43, null], "900 K": [0.43, 0.43, 0.44, null]}, "highest_power_factor_over_relaxation_time_1e10_W_per_m_K2_s": {"300 K": 2.7, "600 K": 7.6, "900 K": 14}, "doping_at_that_power_factor_per_cm3": {"300 K": 2e+19, "600 K": 7e+19, "900 K": 1e+20}, "seebeck_coefficient_at_that_power_factor_microvolt_per_K": {"300 K": -131, "600 K": -131, "900 K": -135}, "gap_of_these_bands_eV": 3.16}, "ground_state": {"method": "r²SCAN", "program": "dft", "energy_above_hull_meV_per_atom": 0, "magnetic_order": "none"}, "notes_on_the_results": {"notes": ["The bands are r²SCAN's, corrected by a fit to HSE06's own levels at 43 k-points. Near the edges the fit misses a point that is left out of it by about 1 meV, on average.", "The bands have a gap of 3.16 eV, against a gap of 1.78 eV in r²SCAN with spin–orbit coupling.", "Within 0.3 eV of their bottom, the conduction bands have minima at Γ (one valley).", "A null Seebeck coefficient at one doping is where the Fermi level would lie over 0.5 eV beyond the gap, which wasn't calculated."]}, "run_times": {"this_property": ["r²SCAN+SOC single point with band energies, 5 runs (12 atoms, 64 k-points): from 10 s (bands at 11 k-points) to 20 s (bands at 72 k-points) on 16 vCPUs (AMD EPYC), summing to 74 s.", "Gaussian-process model of a hybrid's correction to the bands, 3 runs: 1 to 2 s each on 4 vCPUs, summing to 5 s.", "HSE06+SOC single point with band energies, 2 runs (12 atoms, 24 k-points, light settings): 63 s (bands at 14 k-points) and 65 s (bands at 18 k-points) on 16 vCPUs (AMD EPYC).", "BoltzTraP2, band interpolation and Boltzmann transport (12 atoms, 5 bands, 193 irreducible k-points): 7 s on 4 vCPUs (AMD EPYC).", "BoltzTraP2, band interpolation and search for valleys (12 atoms, 5 bands, 193 irreducible k-points): 3 s on 4 vCPUs (AMD EPYC).", "Together these used 55 vCPU-minutes."]}}